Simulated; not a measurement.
{"formula": "LiSc2SnO", "space_group": "P4/mmm", "property": "relaxed structure and formation energy", "method": {"name": "r²SCAN", "program": "dft", "known_error": "On compounds other than oxides and halides in our tests, it missed measured formation enthalpies by 0.06 eV per atom and volumes by 1.6% on average. Its competing phases and elements may have used any of our builds. Put on one zero, their energies agreed within 0.13 meV per atom in nine of ten, but about one magnetic run in fifty ended in another state."}, "notes": ["A learned potential took the relaxation's first steps, and DFT finished it. No distortion of lower symmetry was looked for, except any that an order of spins or orbitals brings, so the crystal may be unstable against one.", "The values with spin–orbit coupling rest on a further run, with no atom moved. All the others leave it out.", "The hull is built from a list of measured and predicted phases of these elements, in the same method. Most of those were relaxed by a learned potential and then loosely by DFT, which in a few left the potential's cell as it was.", "In our tests the cohesive energies of 22 transition metals missed by 0.4 eV per atom on average, and a compound carries its elements' errors in proportion.", "The states at the Fermi level are averaged over about 0.1 eV.", "Our list of phases has no other structure of this formula, so none was compared."], "values": {"formation_energy_eV_per_atom": -1.693, "energy_above_hull_meV_per_atom": 9, "cohesive_energy_eV_per_atom": 4.84, "band_gap_eV": 0.0, "states_at_fermi_level_per_eV_per_atom": 0.36, "unenhanced_sommerfeld_coefficient_mJ_per_K2_per_mol_of_atoms": 0.84, "density_g_per_cm3": 4.74, "volume_Å3_per_atom": 16.23, "magnetic_order": "none", "formation_energy_with_spin_orbit_eV_per_atom": -1.694, "band_gap_with_spin_orbit_eV": 0.0, "states_at_fermi_level_with_spin_orbit_per_eV_per_atom": 0.36, "dimensions_of_bonding": 3, "is_polar": false, "nearest_neighbours_Å": {"Li–O": 2.11, "Sc–O": 2.19, "Sc–Sn": 3.04}, "neighbours": {"Li": "2 O at 2.11 Å (180° apart), 8 Sc at 3.04 Å and 4 Sn at 3.10 Å", "Sc": "2 O at 2.19 Å (180° apart), 4 Li at 3.04 Å, 4 Sn at 3.04 Å and 4 Sc at 3.10 Å", "Sn": "8 Sc at 3.04 Å and 4 Li at 3.10 Å [cuboctahedron]", "O": "2 Li at 2.11 Å and 4 Sc at 2.19 Å [OLi₂Sc₄ octahedron]"}, "lowest_mixture_of_other_formulas": [{"formula": "Sc5Sn3", "space_group": "P6_3/mcm", "share_of_atoms": 0.459, "formation_energy_eV_per_atom": -0.753, "structure_is_from": "the Materials Project"}, {"formula": "LiScO2", "space_group": "I4_1/amd", "share_of_atoms": 0.4, "formation_energy_eV_per_atom": -3.247, "structure_is_from": "the Materials Project"}, {"formula": "Li17Sn4", "space_group": "F-43m", "share_of_atoms": 0.123, "formation_energy_eV_per_atom": -0.391, "structure_is_from": "the Materials Project"}, {"formula": "Sc3Sn", "space_group": "P6_3/mmc", "share_of_atoms": 0.018, "formation_energy_eV_per_atom": -0.509, "structure_is_from": "the Materials Project"}], "energy_above_that_mixture_meV_per_atom": 9}, "structure": {"cell": {"a": 4.383, "c": 4.223}, "sites": [["Li", "1a", 0, 0, 0], ["Sc", "2e", 0, 0.5, 0.5], ["Sn", "1c", 0.5, 0.5, 0], ["O", "1b", 0, 0, 0.5]], "relaxed_in": "r²SCAN", "before_relaxation": {"source": "a calculated one from the Alexandria database", "space_group": "P4/mmm", "cell": {"a": 4.404, "c": 4.253}, "sites": [["Li", "1a", 0, 0, 0], ["Sc", "2e", 0, 0.5, 0.5], ["Sn", "1c", 0.5, 0.5, 0], ["O", "1b", 0, 0, 0.5]]}}, "notes_on_the_results": {"notes": ["The formation energy is relative to bcc Li, hcp Sc (ferromagnetic in r²SCAN, unlike the real metal; the moments lower that metal by about 40 meV per Sc atom), grey Sn and O₂ molecules.", "No lower state came from starting with parallel or opposed spins. The first, coarse run had moments, which died in the relaxation."]}, "run_times": {"relaxation_and_ground_state": ["The learned potential PET-MAD, first guess at the structure, which DFT may not use (5 atoms): 11 s on 4 vCPUs (AMD EPYC).", "r²SCAN single point, 11 runs: from 6 s (5 atoms, 384 k-points, light settings) to 22 s (10 atoms, 192 k-points, spin-polarised, light settings) on 4 vCPUs (Intel Xeon), summing to 2.6 min.", "r²SCAN relaxation, 2 runs (5 atoms, 432 k-points, spin-polarised, 5 steps): 25 to 27 s each on 4 vCPUs (Intel Xeon).", "r²SCAN single point with band energies (5 atoms, 588 k-points, bands at 249 k-points): 18 s on 4 vCPUs (Intel Xeon).", "r²SCAN single point with density of states (5 atoms, 250 k-points, 2,000-point k-mesh for the density of states): 13 s on 4 vCPUs (Intel Xeon).", "r²SCAN+SOC single point with density of states (5 atoms, 250 k-points, 2,000-point k-mesh for the density of states): 11 s on 16 vCPUs (Intel Xeon).", "Together these used 19 vCPU-minutes."]}}